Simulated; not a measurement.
{"material": "amorphous SiO₂/largely crystalline HfO₂ with an oxide layer of 75% Ge and 25% Gd", "family": "dipole layers between amorphous silica and largely crystalline hafnia", "design": {"dopant": "Gd", "codopant": "Ge", "share": 75}, "added_cations_1e14_per_cm2": {"Gd": 1.81, "Ge": 5.44}, "method": "Learned potentials made this structure. NEP89 quenched the two films, and PET-MAD relaxed them, and then, with every mass set to 25 u, melted the middle of the stack at 5000 K, held it at 3200 K for 4.5 ps, cooled it to 1400 K in 9 ps and then to 100 K, and relaxed it. r²SCAN in VASP at 420 eV (PAW, Γ point, dipole correction) then relaxed it for up to 12 steps, towards 0.12 eV/Å. Atoms tagged 0 stayed where the potentials put them, and those tagged 2 moved as one body. A threshold shift is the vacuum step of a blank, which is the same stack with a layer of HfO₂, less this stack's. The learned potential is poor for open 4f shells, so it melted Y in place of Gd, and only the DFT relaxation tells the two apart. There Gd is trivalent, with its 4f electrons held in the core, so their levels are left out of the gap. Our DFT code has no PAW file of Eu, Gd or Yb with 4f in the core, so VASP calculated these cells. The undoped ones are our DFT code's.", "check_against_measurements": "This method missed its check: for six elements, differences between mean shifts were 0.32 V off, where 0.25 was allowed and predicting no change gives 0.44. That supports a large change's direction, and not its size. The other quantities are unchecked. Measured with Gd alone, in other stacks: about −0.35 V from a cap of unknown dose, though +0.11 V without the gate's silicon overlayer (Caraveo-Frescas et al., Applied Physics Letters, 2012). No measured shift was compared for Ge.", "limits": "There is no silicon channel, gate metal or fixed charge, and the layer was put at the interface by hand. The potentials have no explicit long-range electrostatics. PET-MAD's energies favour large dipoles more than r²SCAN's do, so it probably exaggerates differences between layers. The slab's free faces can set its gap. The melt's height is fixed by an assumed volume for each oxide, which the added thickness mostly repeats.", "note": "This is one small glass. Its step scatters from glass to glass by 0.6 to 1.2 V, depending on the layer, so only the mean of many is a prediction. A state's shares are of its weight inside VASP's PAW spheres, and another division would give other shares.", "zero_of_the_shifts": "The blank only adds HfO₂ to HfO₂, which should shift nothing, yet its vacuum step lies 0.26 ± 0.05 V from that of the stack with no layer, for an unknown cause. So the zero of these shifts is unsure by about that much, and those from the blank were mostly more negative than the measured ones. This layer's mean shift is negative from the blank and positive from the stack with no layer, so the calculation doesn't show which way it moves a threshold.", "threshold_shift_of_all_cells_V": {"mean": -0.176, "standard_error": 0.08, "cells": 125, "mean_from_the_stack_with_no_layer": 0.092}, "r2SCAN": {"vacuum_step_hafnia_less_silica_eV": -1.734, "slab_gap_eV": 3.566, "highest_filled_state_shares": {"Si": 0.0, "O": 0.88, "Hf": 0.12, "Gd": 0.0, "Ge": 0.0}, "lowest_empty_state_shares": {"Si": 0.04, "O": 0.48, "Hf": 0.08, "Gd": 0.06, "Ge": 0.34}, "threshold_shift_V": 0.04, "largest_force_left_eV_per_angstrom": 0.083, "dopants": {"Gd": {"effective_coordination_number": 5.59, "oxygen_bond_angstrom": 2.315, "share_of_its_oxygens_on_Si": 0.31, "share_of_its_oxygens_on_Hf": 0.46}, "Ge": {"effective_coordination_number": 3.94, "oxygen_bond_angstrom": 1.759, "share_of_its_oxygens_on_Si": 0.38, "share_of_its_oxygens_on_Hf": 0.43}}, "Si_O_Si_bridges": 42, "oxygens_on_one_Si": 12, "O_O_bonds": 0}, "structure_from_the_learned_potentials": {"cell_angstrom": [10.5, 10.5, 29.0], "elements": "Si O O O O O Si O O O O O Si Si O Si O O O Si O O O Si O Si Si Si O O Si Si O Si Si Si O O O Si Si O Si O O Si O O O O O Si O Si O O O O Si O Si O Si O O O O O O O O O O O O O O O Hf Hf O O O O O Hf Hf Hf Hf O O O O O O O Hf O Hf Hf O Hf O Hf Hf O O O O O Hf O O O O O O Hf O O O Hf O O Hf Hf O Hf O O Hf O Hf Hf O Hf O O O O O O Hf Hf O O Gd O Ge O Ge O Ge O Gd O O Ge O O O O Ge Ge O O O", "tags": "11011111001111111000010010000111011000100000100000101010101000101110011111122212122121211121221121222221222111211212211212111112221221221112221111111111111111111111111", "positions_angstrom": [[6.932, 3.523, 15.443], [1.528, 3.352, 10.617], [5.498, 1.942, 7.708], [5.141, 9.571, 11.528], [6.177, 2.706, 11.685], [3.519, 8.106, 9.769], [2.551, 6.888, 9.324], [1.805, 4.699, 12.862], [8.62, 5.064, 6.608], [3.021, 6.167, 7.915], [4.16, 1.269, 12.442], [6.185, 5.189, 12.875], [4.94, 8.363, 10.522], [7.049, 3.865, 12.469], [5.031, 7.05, 11.521], [10.354, 6.976, 12.652], [7.588, 6.912, 11.416], [2.45, 4.68, 5.706], [6.457, 4.384, 7.937], [3.416, 8.642, 6.169], [3.221, 0.674, 7.348], [8.356, 5.81, 9.125], [1.993, 8.897, 6.965], [6.089, 3.212, 6.886], [7.193, 2.035, 16.277], [8.752, 9.887, 7.23], [2.376, 6.126, 6.4], [6.188, 8.374, 7.72], [5.011, 3.895, 5.882], [3.895, 3.803, 11.528], [0.598, 2.234, 11.328], [4.621, 2.381, 11.309], [9.232, 0.253, 5.931], [8.565, 5.829, 10.717], [2.428, 4.466, 11.378], [0.744, 7.982, 7.492], [3.233, 3.182, 7.701], [9.786, 8.64, 7.403], [1.092, 7.551, 9.019], [7.53, 5.58, 7.724], [8.826, 3.444, 6.51], [0.48, 1.343, 7.548], [0.002, 1.269, 5.989], [3.533, 9.895, 5.139], [2.486, 5.797, 10.5], [3.462, 3.5, 6.102], [7.404, 2.807, 6.038], [4.726, 8.61, 7.103], [8.807, 0.345, 8.55], [3.287, 2.171, 5.195], [4.663, 1.056, 15.521], [3.953, 1.818, 8.25], [10.185, 2.921, 12.464], [2.821, 0.724, 5.742], [1.504, 1.049, 12.009], [9.991, 2.781, 5.582], [7.59, 3.359, 13.932], [9.069, 2.975, 8.052], [6.329, 6.716, 12.403], [6.768, 6.92, 7.302], [9.789, 1.638, 8.609], [0.836, 6.633, 6.562], [2.667, 0.994, 13.129], [7.237, 9.408, 7.056], [4.135, 1.754, 9.867], [10.199, 1.659, 10.149], [1.104, 0.247, 18.274], [3.229, 7.18, 5.488], [1.272, 0.677, 5.228], [10.054, 6.378, 11.155], [8.179, 4.389, 11.406], [6.061, 8.447, 9.33], [8.864, 5.28, 20.171], [7.527, 10.248, 13.808], [3.882, 1.894, 20.172], [9.983, 5.379, 23.812], [1.926, 5.385, 23.851], [7.494, 3.637, 22.043], [3.645, 2.888, 15.79], [0.778, 0.129, 23.432], [0.866, 8.908, 20.17], [10.021, 3.628, 21.854], [1.927, 8.878, 23.851], [5.107, 6.319, 17.356], [4.728, 5.391, 23.793], [10.184, 0.168, 19.773], [3.359, 8.883, 22.317], [0.137, 3.959, 19.912], [0.85, 4.195, 16.794], [3.54, 8.794, 20.148], [4.729, 1.89, 23.794], [1.69, 3.837, 18.633], [10.02, 7.131, 21.855], [4.769, 7.135, 21.834], [8.768, 1.779, 20.188], [5.898, 8.661, 19.26], [8.611, 5.386, 22.339], [6.292, 0.734, 18.358], [8.611, 1.886, 22.339], [0.779, 7.131, 23.433], [7.496, 7.138, 22.043], [6.019, 0.139, 23.426], [4.728, 8.888, 23.791], [4.621, 6.989, 19.38], [0.78, 3.63, 23.434], [2.24, 0.131, 22.033], [4.768, 3.634, 21.838], [2.943, 7.349, 17.877], [9.428, 8.236, 13.076], [3.661, 5.326, 20.127], [6.021, 3.638, 23.426], [9.547, 3.641, 18.121], [8.505, 6.973, 18.248], [7.168, 5.388, 23.856], [3.576, 0.027, 18.262], [2.243, 3.634, 22.036], [9.984, 8.887, 23.811], [7.667, 5.19, 18.432], [8.966, 0.272, 18.062], [1.93, 1.88, 23.851], [6.77, 3.329, 19.037], [6.021, 7.138, 23.423], [6.098, 5.635, 19.581], [2.793, 4.909, 16.112], [4.86, 3.748, 19.626], [8.141, 2.064, 18.319], [4.172, 2.983, 17.863], [3.36, 1.883, 22.319], [7.171, 1.89, 23.861], [7.492, 0.14, 22.044], [4.904, 10.378, 19.704], [7.168, 8.89, 23.857], [3.359, 5.386, 22.319], [2.35, 1.869, 18.601], [2.24, 7.134, 22.032], [8.61, 8.889, 22.337], [8.782, 8.997, 20.155], [0.884, 1.938, 20.074], [0.828, 5.82, 19.839], [4.767, 0.136, 21.838], [9.988, 1.88, 23.807], [10.019, 0.127, 21.852], [10.007, 7.248, 19.742], [2.074, 9.044, 18.613], [0.182, 8.245, 17.932], [2.885, 9.912, 13.673], [5.414, 9.978, 13.578], [6.572, 7.772, 13.665], [5.987, 0.686, 16.565], [1.397, 7.529, 12.859], [8.12, 8.684, 14.134], [2.579, 2.149, 14.205], [10.346, 7.693, 16.311], [0.116, 3.501, 15.107], [7.679, 8.972, 17.975], [0.232, 6.034, 16.371], [6.379, 9.554, 16.215], [2.15, 8.358, 14.204], [1.888, 2.357, 16.688], [5.359, 3.75, 15.251], [8.731, 8.246, 15.776], [7.58, 4.558, 16.487], [3.62, 6.455, 16.461], [0.246, 4.17, 13.551], [9.94, 5.742, 13.634], [0.991, 8.733, 15.44], [3.498, 7.506, 14.986]]}, "structure_after_r2SCAN": {"cell_angstrom": [10.5, 10.5, 29.0], "elements": "Si O O O O O Si O O O O O Si Si O Si O O O Si O O O Si O Si Si Si O O Si Si O Si Si Si O O O Si Si O Si O O Si O O O O O Si O Si O O O O Si O Si O Si O O O O O O O O O O O O O O O Hf Hf O O O O O Hf Hf Hf Hf O O O O O O O Hf O Hf Hf O Hf O Hf Hf O O O O O Hf O O O O O O Hf O O O Hf O O Hf Hf O Hf O O Hf O Hf Hf O Hf O O O O O O Hf Hf O O Gd O Ge O Ge O Ge O Gd O O Ge O O O O Ge Ge O O O", "tags": "11011111001111111000010010000111011000100000100000101010101000101110011111122212122121211121221121222221222111211212211212111112221221221112221111111111111111111111111", "positions_angstrom": [[6.72, 3.586, 15.32], [1.48, 3.418, 10.591], [5.498, 1.942, 7.708], [5.044, 9.612, 11.496], [6.143, 2.724, 11.603], [3.489, 8.156, 9.712], [2.546, 6.911, 9.308], [1.758, 4.769, 12.835], [8.62, 5.064, 6.608], [3.021, 6.167, 7.915], [4.111, 1.325, 12.45], [6.142, 5.211, 12.772], [4.897, 8.413, 10.475], [7.003, 3.882, 12.388], [5.013, 7.077, 11.43], [10.339, 7.042, 12.532], [7.587, 6.922, 11.363], [2.45, 4.68, 5.706], [6.457, 4.384, 7.937], [3.416, 8.642, 6.169], [3.221, 0.674, 7.348], [8.368, 5.816, 9.094], [1.993, 8.897, 6.965], [6.089, 3.212, 6.886], [6.927, 2.102, 16.153], [8.752, 9.887, 7.23], [2.376, 6.126, 6.4], [6.188, 8.374, 7.72], [5.011, 3.895, 5.882], [3.85, 3.817, 11.512], [0.566, 2.278, 11.291], [4.58, 2.4, 11.287], [9.232, 0.253, 5.931], [8.564, 5.835, 10.675], [2.401, 4.51, 11.361], [0.744, 7.982, 7.492], [3.233, 3.182, 7.701], [9.786, 8.64, 7.403], [1.078, 7.55, 9.017], [7.53, 5.58, 7.724], [8.826, 3.444, 6.51], [0.48, 1.343, 7.548], [0.002, 1.269, 5.989], [3.533, 9.895, 5.139], [2.507, 5.842, 10.498], [3.462, 3.5, 6.102], [7.404, 2.807, 6.038], [4.726, 8.61, 7.103], [8.807, 0.345, 8.55], [3.287, 2.171, 5.195], [4.378, 1.179, 15.424], [3.953, 1.818, 8.25], [10.154, 2.955, 12.429], [2.821, 0.724, 5.742], [1.478, 1.068, 11.898], [9.991, 2.781, 5.582], [7.472, 3.376, 13.868], [9.069, 2.975, 8.052], [6.299, 6.738, 12.315], [6.768, 6.92, 7.302], [9.789, 1.638, 8.609], [0.836, 6.633, 6.562], [2.586, 1.052, 13.067], [7.237, 9.408, 7.056], [4.098, 1.753, 9.863], [10.157, 1.681, 10.144], [0.836, 0.305, 18.102], [3.229, 7.18, 5.488], [1.272, 0.677, 5.228], [10.058, 6.382, 11.065], [8.167, 4.398, 11.361], [6.053, 8.486, 9.323], [8.554, 5.339, 19.979], [7.478, 10.321, 13.615], [3.579, 1.962, 19.986], [9.658, 5.453, 23.603], [1.6, 5.459, 23.642], [7.168, 3.711, 21.834], [3.422, 3.02, 15.65], [0.452, 0.203, 23.223], [0.573, 8.98, 19.981], [9.695, 3.702, 21.646], [1.602, 8.952, 23.643], [4.934, 6.347, 17.28], [4.402, 5.465, 23.584], [9.903, 0.238, 19.58], [3.033, 8.957, 22.108], [-0.149, 3.999, 19.737], [0.624, 4.274, 16.707], [3.24, 8.883, 19.976], [4.404, 1.964, 23.586], [1.458, 3.875, 18.53], [9.694, 7.205, 21.646], [4.443, 7.209, 21.626], [8.474, 1.877, 20.01], [5.601, 8.739, 19.093], [8.286, 5.46, 22.13], [6.018, 0.804, 18.243], [8.285, 1.96, 22.13], [0.453, 7.205, 23.225], [7.171, 7.212, 21.835], [5.693, 0.213, 23.218], [4.402, 8.962, 23.582], [4.349, 7.075, 19.29], [0.454, 3.704, 23.225], [1.914, 0.205, 21.825], [4.442, 3.708, 21.63], [2.756, 7.45, 17.723], [9.432, 8.329, 12.92], [3.357, 5.406, 19.943], [5.695, 3.712, 23.218], [9.326, 3.682, 17.949], [8.222, 7.042, 18.071], [6.842, 5.462, 23.647], [3.306, 0.086, 18.079], [1.917, 3.708, 21.828], [9.658, 8.961, 23.602], [7.32, 5.304, 18.299], [8.689, 0.385, 17.9], [1.604, 1.954, 23.642], [6.475, 3.419, 18.853], [5.695, 7.212, 23.215], [5.803, 5.703, 19.517], [2.584, 5.008, 16.001], [4.568, 3.835, 19.459], [7.879, 2.181, 18.148], [3.93, 3.047, 17.702], [3.034, 1.957, 22.111], [6.845, 1.964, 23.652], [7.167, 0.214, 21.836], [4.606, 10.445, 19.531], [6.842, 8.964, 23.648], [3.033, 5.46, 22.11], [2.08, 1.917, 18.426], [1.914, 7.208, 21.823], [8.285, 8.963, 22.129], [8.491, 9.067, 19.964], [0.587, 1.984, 19.889], [0.505, 5.874, 19.612], [4.441, 0.21, 21.629], [9.662, 1.954, 23.599], [9.693, 0.201, 21.643], [9.717, 7.318, 19.55], [1.797, 9.113, 18.434], [-0.082, 8.317, 17.77], [2.776, 9.994, 13.645], [5.335, 10.024, 13.573], [6.54, 7.798, 13.562], [5.685, 0.797, 16.47], [1.376, 7.595, 12.732], [8.073, 8.758, 13.911], [2.392, 2.264, 14.064], [10.151, 7.746, 16.145], [-0.088, 3.594, 15.026], [7.403, 9.056, 17.777], [0.016, 6.092, 16.267], [6.095, 9.688, 15.997], [2.062, 8.424, 14.109], [1.672, 2.458, 16.541], [5.155, 3.827, 15.076], [8.57, 8.331, 15.588], [7.351, 4.613, 16.38], [3.461, 6.522, 16.349], [0.179, 4.245, 13.482], [9.894, 5.838, 13.537], [0.878, 8.745, 15.341], [3.421, 7.579, 14.88]]}, "run_times": ["melt and quench of 2 cells with the learned potential PET-MAD, 64 runs (167 atoms): 2,115 to 6,260 s each on 4 vCPUs (AMD EPYC, Intel Xeon).", "r²SCAN relaxation in VASP, 127 runs (167 atoms): 898 to 16,058 s each on 16 vCPUs (AMD EPYC, Intel Xeon).", "HSE06 single point in VASP, 4 runs (167 atoms): 1,691 to 2,529 s each on 16 vCPUs (AMD EPYC).", "r²SCAN relaxation in VASP, with no result as it passed its time limit: 24,004 s on 16 vCPUs (AMD EPYC)."]}